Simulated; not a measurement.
{"formula": "Fe2O(SO4)2·7H2O", "space_group": "P-1", "property": "magnetic ordering temperature, exchange couplings and magnons", "method": {"name": "r²SCAN+U+rVV10 (U = 2.5 eV on Fe) fit to collinear orders' energies, with a classical Monte Carlo", "program": "The DFT code and UppASD 6.0.2", "known_error": "On oxides and fluorides with a U it was mostly too low, and came within a quarter of the measured ordering temperature for 7 of 9 in our first test but only 1 of 11 in a second, where it gave 0.1 to 2 times the measured one, and it was far too high for a ferromagnetic iodide."}, "notes": ["The couplings are from the energies of collinear orders, with the relaxed crystal held. 16 runs were made, in cells of up to 136 atoms. The k-meshes have 8 to 18 points.", "The Curie–Weiss temperature is much rougher than an ordering temperature, and can have the wrong sign where couplings compete.", "A coupling's neighbours are the number of such pairs that an atom of its first site has, on average.", "With the same couplings, quantum spins S would have mean-field and Curie–Weiss temperatures (S + 1)/S times as large as these classical ones.", "With a U the couplings and magnons may still be too strong. Classical spins order too low, which can hide that in the temperature.", "An element's sites are numbered as they come in the structure.", "The remaining notes are on the crystal's structure and ground state.", "In our tests on oxides, the gap in r²SCAN with a U missed measured ones by 0.5 eV on average, and was about as often too wide as too narrow.", "r²SCAN+U+rVV10 can choose the wrong magnetic order, or give one to a crystal that really has none."], "structure": {"cell": {"a": 6.587, "b": 8.68, "c": 11.479, "alpha": 98.79, "beta": 95.7, "gamma": 90.14}, "sites": [["Fe", "2i", 0.1454, 0.4086, 0.4352], ["Fe", "2i", 0.2278, 0.4302, 0.7395], ["H", "2i", 0.0294, 0.8094, 0.467], ["H", "2i", 0.0558, 0.86, 0.6054], ["H", "2i", 0.0659, 0.7534, 0.2169], ["H", "2i", 0.1113, 0.1336, 0.7354], ["H", "2i", 0.1684, 0.9055, 0.7967], ["H", "2i", 0.1947, 0.7937, 0.0529], ["H", "2i", 0.3114, 0.8761, 0.174], ["H", "2i", 0.3436, 0.9521, 0.7236], ["H", "2i", 0.311, 0.1209, 0.2807], ["H", "2i", 0.34, 0.3765, 0.9594], ["H", "2i", 0.3807, 0.9903, 0.3548], ["H", "2i", 0.4523, 0.6506, 0.6811], ["H", "2i", 0.5301, 0.3331, 0.8838], ["H", "2i", 0.4709, 0.361, 0.1847], ["S", "2i", 0.0752, 0.3153, 0.1448], ["S", "2i", 0.4399, 0.715, 0.4326], ["O", "2i", 0.0383, 0.1935, 0.4618], ["O", "2i", 0.0299, 0.5323, 0.8473], ["O", "2i", 0.0468, 0.2368, 0.7312], ["O", "2i", 0.0633, 0.812, 0.912], ["O", "2i", 0.1166, 0.4937, 0.597], ["O", "2i", 0.1438, 0.2864, 0.2687], ["O", "2i", 0.1948, 0.9547, 0.7284], ["O", "2i", 0.2589, 0.3242, 0.0838], ["O", "2i", 0.2598, 0.7747, 0.1298], ["O", "2i", 0.2865, 0.5907, 0.3828], ["O", "2i", 0.3428, 0.8636, 0.4622], ["O", "2i", 0.4037, 0.395, 0.8891], ["O", "2i", 0.3963, 0.0293, 0.2803], ["O", "2i", 0.4091, 0.6281, 0.7558], ["O", "2i", 0.4164, 0.2738, 0.6579], ["O", "2i", 0.4428, 0.3306, 0.4597]], "relaxed_in": "r²SCAN+U+rVV10 (U = 2.5 eV on Fe)", "starting_structure": "a measured one from the Crystallography Open Database"}, "values": {"curie_temperature_K": null, "mean_field_temperature_K": null, "curie_weiss_temperature_K": -482, "model_keeps_the_order": true, "magnon_bandwidth_meV": null, "mean_spins_with_what_they_induce_μB": {"Fe1": 5.0, "Fe2": 5.0}, "chief_couplings": [{"pair": "Fe1–Fe1", "distance_Å": 2.87, "neighbours": 1, "spins": "parallel", "J_meV": -2.2}, {"pair": "Fe1–Fe1", "distance_Å": 4.94, "neighbours": 1, "spins": "parallel", "J_meV": -1.3}, {"pair": "Fe1–Fe2", "distance_Å": 3.45, "neighbours": 1, "spins": "opposed", "J_meV": -62.9}, {"pair": "Fe1–Fe2", "distance_Å": 3.45, "neighbours": 1, "spins": "opposed", "J_meV": -56.9}, {"pair": "Fe1–Fe2", "distance_Å": 5.05, "neighbours": 1, "spins": "opposed", "J_meV": -0.7}, {"pair": "Fe2–Fe2", "distance_Å": 6.28, "neighbours": 1, "spins": "parallel", "J_meV": -5.5}, {"pair": "Fe2–Fe2", "distance_Å": 6.6, "neighbours": 1, "spins": "parallel", "J_meV": 0.8}]}, "ground_state": {"method": "r²SCAN+U+rVV10", "program": "dft", "energy_above_hull_meV_per_atom": 0, "magnetic_order": "ferrimagnetic"}, "notes_on_the_results": {"notes": ["They are fitted to E = −Σ J e·e over pairs of unit vectors, so a positive J favours parallel spins. There are 9 couplings, out to 7.6 Å, which take in those of longer bonds. Of the couplings, 2 are too small to tell from none, and taken as none. The fit has no separate term for 4 bonds within that reach, the shortest at 6.59 Å, so their couplings are either missing or taken in by others. The fit misses the energies by 0.18 meV per spin, where those energies span 120 meV per spin.", "All of one atom's couplings add up to: Fe1 +117, Fe2 +116 meV. In such a sum each counts as positive where it favours this order. In the model, parallel spins lie 120 meV per spin above this order, with the structure held.", "In the model this order is stable against every small turn, so no spiral, canting or other order lies lower.", "In a classical Monte Carlo (UppASD) it is disordered even at a twenty-fifth of the 450 K of mean field, so no ordering temperature or magnons are given. Its couplings of over a twentieth of the strongest join the spins only into small groups.", "The remaining notes are on the crystal's structure and ground state.", "Its volume ends 5% smaller than in the measured structure from which it began. The calculation leaves out thermal and zero-point expansion.", "Its opposed Fe moments are equal, as in an antiferromagnet, and it counts as ferrimagnetic only because no symmetry relates their sites."]}, "run_times": {"this_property": ["r²SCAN+U+rVV10 single point, 16 runs (spin-polarised): from 17 s (68 atoms, 18 k-points) to 60 s (136 atoms, 12 k-points) on 16 vCPUs (AMD EPYC), summing to 8.4 min.", "UppASD, classical Heisenberg Monte Carlo temperature scan with the model's ground state and spin waves (4 spins and 10 couplings per cell, supercells of some thousands of spins): 8 s on 16 vCPUs (AMD EPYC).", "Together these used 2.3 vCPU-hours."]}}